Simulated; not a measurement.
{"property": "core-level binding energies and their shifts (XPS)", "surface": "bare NiAl(110)", "species": "Ta(NMe2)5 (pentakis(dimethylamido)tantalum), adsorbed whole. No atom of it is within bonding distance of the surface, and it has no ordinary hydrogen bond.", "series": ["Core levels after adsorption of compounds of Ta on bare NiAl(110), changing the ligands", "Core levels after adsorption of Ta(NMe2)5 on bare silicides and aluminides, changing the compound"], "slab": "The slab was cut from the bulk crystal, with 4 atomic layers. The lowest 2 are held at the bulk's places. Here its cell has 32 Ni, 32 Al, Ta, 10 C, 5 N and 30 H in all, on 0.92 nm², which makes 1.08 of the added species per nm².", "definition": "A binding energy is the energy that takes one electron out of that atom's core shell, with the other electrons relaxed and the nuclei held, as in the main line of an X-ray photoelectron spectrum (XPS). It counts from the Fermi level. For a shift from a gas, the clean face's work function is added. A shift is this line less the other, so that a positive one is a higher binding energy. Its initial-state part is the change in the depth of the shell's Kohn–Sham level without a hole, and its final-state part is the rest, which is negative where the hole is better screened. Satellites, multiplets and vibrations are left out.", "method": "Plane-wave PAW DFT in VASP 6.6.1, in r²SCAN, RPBE and PBEsol, all on that one structure, with a cutoff of 450 eV, real-space projectors, Gaussian smearing of 0.15 eV, a Γ-centred 3×3 mesh, and the Coulomb kernel cut off across the vacuum. The PAW files are Ni, Al_GW, Ta_pv, C, N_GW and H. Each energy is the difference of two self-consistent total energies, with and without the hole (ΔSCF). The hole is spherical and has no spin, and the rest of the core is frozen. The runs have no spin. The electron goes to the Fermi level. Our own classical correction, for a charge and its mirror image with the calculated dipole, takes out the repulsion of the hole's periodic images. Charges are Bader's, from critic2, and count the hole's own. They're only a rough guide to a shift, since a hole makes its atom's basin swell, and the border between two atoms of one element moves easily. So a species' gain of Bader electrons overstates what the hole draws from the slab, most of all where its atom is bonded to the surface. A bond here is a distance within about 0.4 Å of the sum of two covalent radii.", "scale": "The calculation gives only differences, so each functional is made to match one measured line of each element, which no shift depends on: Ta 4f7/2 at 21.6 eV from the Fermi level in tantalum (as given by the X-Ray Data Booklet); N 1s at 405.52 eV in NH3 gas (as given by Jana and Herbert, 2023); C 1s at 290.84 eV in CH4 gas (as given by Wang and Chong, 2025); Al 2p3/2 at 72.7 eV from the Fermi level in aluminium (as given by Preobrajenski et al., 2021); Ni 2p3/2 at 852.8 eV from the Fermi level in NiAl (as given by Hsu et al., 1988).", "known_errors": "Our lab check was on faces of metals, clean and with atoms or small molecules. r²SCAN missed 19 measured shifts of the substrate's own top atoms by 0.07 eV on average, or 20% of their mean size (RPBE by 0.06 eV and PBEsol by 0.06 eV), and by 0.1 at most, and had the right sign in 15 of the 15 of 0.2 eV or more. It missed 34 binding energies by 0.20 eV on average, or 0.05% (RPBE by 0.26 eV and PBEsol by 0.27 eV), and by 0.7 at most. In a change of those from one species or surface to another it missed by 0.29 eV, or 23% of the changes' mean size. That met our own marks. It had no case like this one, with such a species on this sort of substrate, so these values' errors may be larger. A transition metal's own line in a compound is less sure: r²SCAN missed 6 measured shifts of Ti, Cr, Fe and Co between gases by 0.45 eV on average, or 18% (HSE06 by 0.30 eV). The scale of Ta and Al is set in a metallic crystal, and carries over to other materials less well. On such scales r²SCAN's binding energies of gases were off from measurements by -0.1 to +0.1 eV for Sn, -1.2 to -0.3 eV for Ti, -1.1 to -0.3 eV for Cr, +0.3 to +0.4 eV for Fe and +0.2 to +0.9 eV for Co (at most 0.3%), and no other element was tested. A distance between such a line and another element's has that error too, and shifts between like compounds should be surer. On the molecules by which we chose the PAW files, r²SCAN's shifts differed on average from those of all-electron PySCF, whose whole core relaxes, by 0.19 eV for Ta (6%; 3 molecules; 0.07 eV in the final-state part alone), 0.04 eV for N (1%; 8 molecules; 0.02 eV in the final-state part alone), 0.05 eV for C (1%; 10 molecules; 0.03 eV in the final-state part alone), 0.15 eV for Al (6%; 6 molecules; 0.09 eV in the final-state part alone) and 0.08 eV for Ni (8%; 3 molecules; 0.23 eV in the final-state part alone). In tests on Al, Cu or Ru, a line moved by 0.02 eV on average and 0.07 at most with the holes twice as far apart, at the same coverage (6 holes, in PBEsol); by 0.01 eV on average and 0.02 at most with a finer k-mesh (6 holes, in PBEsol); by 0.04 eV on average and 0.14 at most with a cutoff of 600 eV and exact projectors (6 holes, in r²SCAN). At the top of a tall species the holes' distance moved one by 0.11 eV. No thicker slab of a metal was tested. No shift of a surface species from a free molecule was checked against measurements, and such a one also has the error of the face's vacuum level. The lines are for this coverage, and include the field of the species in the other cells. In three PBEsol tests outside metals, a quarter of the coverage moved a line by 0.14 to 0.37 eV, or 14 to 27% of the species' change to the vacuum level. A line also depends on its structure: bonds 0.02 Å shorter moved one molecule's Hf 4f by 0.22 eV.", "substrate": {"about": "Its own lines are of a hole in a supercell of 128 atoms of the bulk crystal, at the slab's calculated lattice. The scales' crystals have lattices of their own, so even a pure metal's line can differ a little from the one that sets its scale.", "binding_energy_eV": {"Ni 2p3/2": {"r²SCAN": 852.87, "RPBE": 852.87, "PBEsol": 852.87}, "Al 2p3/2": {"r²SCAN": 72.42, "RPBE": 72.48, "PBEsol": 72.46}}, "clean_face's_work_function_eV": {"r²SCAN": 4.83, "RPBE": 4.62, "PBEsol": 4.81}, "work_function_with_the_species_in_r²SCAN_eV": 3.96}, "lines": [{"line": "Ta 4f7/2", "atom": "Ta1", "which_is": "Ta in Ta(NMe2)5 (which has no bond to the surface), bonded to 5 N", "atoms_like_it_with_itself": 1, "bond_lengths_ang": {"N": [1.97, 2.04, 2.04, 2.05, 2.05]}, "height_over_the_clean_face's_outermost_heavy_atom_ang": 4.9, "doubt": "The hole draws much of an electron from the slab, although its species has no bond to the surface. That state may be weak in a spectrum, whose main line would then lie higher.", "binding_energy_eV": {"r²SCAN": 24.27, "RPBE": 24.01, "PBEsol": 23.81}, "shifts": [{"from": "free Ta(NMe2)5's Ta bonded to 5 N", "eV": {"r²SCAN": -0.28, "RPBE": -0.38, "PBEsol": -0.28}, "initial-state_part_in_r²SCAN_eV": 0.79, "final-state_part_in_r²SCAN_eV": -1.07}], "in_r²SCAN": {"bader_charge_without_and_with_the_hole_e": [2.55, 2.2], "species'_gain_of_bader_electrons_with_the_hole": 0.56, "correction_for_the_hole's_images_already_included_eV": -0.14}}, {"line": "N 1s", "atom": "N2", "which_is": "N in Ta(NMe2)5 (which has no bond to the surface), bonded to 2 C and Ta", "atoms_like_it_with_itself": 4, "bond_lengths_ang": {"C": [1.44, 1.45], "Ta": [2.04]}, "height_over_the_clean_face's_outermost_heavy_atom_ang": 4.5, "doubt": "With a hole in every cell the work function is under 2 eV, so the species probably draws too many electrons. In one such test, putting the holes twice as far apart cut those by 30%, and the line by 0.11 eV.", "binding_energy_eV": {"r²SCAN": 397.55, "RPBE": 397.64, "PBEsol": 397.75}, "shifts": [{"from": "free Ta(NMe2)5's N bonded to 2 C and Ta (the mean of 4 such atoms, at 402.77 eV in r²SCAN, which lie from 402.74 to 402.81)", "eV": {"r²SCAN": -0.4, "RPBE": -0.47, "PBEsol": -0.39}, "initial-state_part_in_r²SCAN_eV": 0.73, "final-state_part_in_r²SCAN_eV": -1.13}], "in_r²SCAN": {"bader_charge_without_and_with_the_hole_e": [-1.27, -1.19], "species'_gain_of_bader_electrons_with_the_hole": 0.36, "range_of_the_like_atoms'_initial-state_shifts_from_this_one_eV": [0.0, 0.18], "correction_for_the_hole's_images_already_included_eV": -0.26}}, {"line": "N 1s", "atom": "N3", "which_is": "N in Ta(NMe2)5 (which has no bond to the surface), bonded to 2 C and Ta", "atoms_like_it_with_itself": 1, "bond_lengths_ang": {"C": [1.45, 1.45], "Ta": [1.97]}, "height_over_the_clean_face's_outermost_heavy_atom_ang": 6.9, "doubt": "With a hole in every cell the work function is under 2 eV, so the species probably draws too many electrons. In one such test, putting the holes twice as far apart cut those by 30%, and the line by 0.11 eV. The hole draws much of an electron from the slab, although its species has no bond to the surface. That state may be weak in a spectrum, whose main line would then lie higher.", "binding_energy_eV": {"r²SCAN": 398.77, "RPBE": 398.79, "PBEsol": 398.87}, "shifts": [{"from": "free Ta(NMe2)5's N bonded to 2 C and Ta (the one at 403.32 eV in r²SCAN, 1.45, 1.45 and 1.98 Å from its heavy neighbours)", "eV": {"r²SCAN": 0.27, "RPBE": 0.16, "PBEsol": 0.23}, "initial-state_part_in_r²SCAN_eV": 0.8, "final-state_part_in_r²SCAN_eV": -0.53}], "in_r²SCAN": {"bader_charge_without_and_with_the_hole_e": [-1.3, -1.2], "species'_gain_of_bader_electrons_with_the_hole": 0.48, "correction_for_the_hole's_images_already_included_eV": -0.31}}, {"line": "C 1s", "atom": "C4", "which_is": "C in Ta(NMe2)5 (which has no bond to the surface), bonded to 3 H and N", "atoms_like_it_with_itself": 8, "bond_lengths_ang": {"H": [1.09, 1.11], "N": [1.44]}, "height_over_the_clean_face's_outermost_heavy_atom_ang": 3.4, "binding_energy_eV": {"r²SCAN": 284.75, "RPBE": 284.8, "PBEsol": 284.74}, "shifts": [{"from": "free Ta(NMe2)5's C bonded to 3 H and N", "eV": {"RPBE": -1.18}, "initial-state_part_in_r²SCAN_eV": 0.5, "final-state_part_in_r²SCAN_eV": -1.6}], "in_r²SCAN": {"bader_charge_without_and_with_the_hole_e": [0.4, -0.76], "species'_gain_of_bader_electrons_with_the_hole": 0.32, "range_of_the_like_atoms'_initial-state_shifts_from_this_one_eV": [-0.02, 0.15], "correction_for_the_hole's_images_already_included_eV": -0.14}}, {"line": "C 1s", "atom": "C5", "which_is": "C in Ta(NMe2)5 (which has no bond to the surface), bonded to 3 H and N", "atoms_like_it_with_itself": 2, "bond_lengths_ang": {"H": [1.09], "N": [1.45]}, "height_over_the_clean_face's_outermost_heavy_atom_ang": 7.7, "doubt": "With a hole in every cell the work function is under 2 eV, so the species probably draws too many electrons. In one such test, putting the holes twice as far apart cut those by 30%, and the line by 0.11 eV. The hole draws much of an electron from the slab, although its species has no bond to the surface. That state may be weak in a spectrum, whose main line would then lie higher.", "binding_energy_eV": {"r²SCAN": 286.55, "RPBE": 286.43, "PBEsol": 286.44}, "shifts": [{"from": "free Ta(NMe2)5's C bonded to 3 H and N", "eV": {"RPBE": 0.46, "PBEsol": 0.6}, "initial-state_part_in_r²SCAN_eV": 1.09, "final-state_part_in_r²SCAN_eV": -0.38}], "in_r²SCAN": {"bader_charge_without_and_with_the_hole_e": [0.38, -0.79], "species'_gain_of_bader_electrons_with_the_hole": 0.62, "correction_for_the_hole's_images_already_included_eV": -0.18}}], "agreement_of_the_functionals": {"shifts_whose_sign_they_agree_on": 5, "shifts_whose_sign_they_disagree_on": 0, "their_mean_span": "0.12 eV, or 22% of the shifts' mean size"}, "structure": {"about": "In Å, with z along the outward normal. The atoms with lines are numbered, and the rest of the species and the slab's nearest atoms follow.", "cell_ang": [[11.43, 0.0, 0.0], [-5.715, 8.082, 0.0], [0.0, 0.0, 25.0]], "atoms": ["Ta1 0.00 0.00 0.00", "N2 -1.27 1.57 -0.35", "N3 0.00 0.00 1.97", "C4 -1.32 2.45 -1.48", "C5 -0.58 -1.05 2.78", "C 1.54 2.67 -0.36", "N 1.50 1.24 -0.63", "C 2.65 0.91 -1.44", "H 1.58 3.26 -1.29", "H 0.68 3.00 0.21", "H 2.46 2.92 0.20", "H 2.65 -0.14 -1.73", "H 3.59 1.14 -0.92", "H 2.66 1.51 -2.37", "C -2.45 1.74 0.48", "H -2.50 2.77 0.86", "H -2.43 1.06 1.34", "H -3.37 1.56 -0.08", "H -0.45 2.33 -2.12", "H -1.38 3.51 -1.17", "H -2.22 2.27 -2.10", "C 1.33 -2.46 -1.47", "N 1.27 -1.57 -0.34", "C 2.45 -1.74 0.49", "H 0.45 -2.33 -2.11", "H 1.38 -3.52 -1.16", "H 2.22 -2.27 -2.10", "H 2.50 -2.77 0.87", "H 2.43 -1.06 1.34", "H 3.37 -1.56 -0.07", "C 0.57 1.06 2.78", "H 1.02 1.83 2.15", "H 1.36 0.67 3.44", "H -0.19 1.54 3.41", "H -1.37 -0.64 3.44", "H -1.03 -1.82 2.16", "H 0.18 -1.52 3.42", "C -1.54 -2.67 -0.35", "N -1.49 -1.25 -0.63", "C -2.65 -0.92 -1.44", "H -0.68 -3.00 0.23", "H -2.45 -2.91 0.21", "H -1.58 -3.27 -1.28", "H -2.67 -1.52 -2.37", "H -3.59 -1.14 -0.91", "H -2.65 0.13 -1.73", "Ni 2.84 2.02 -5.06", "Ni -2.86 -2.02 -5.07", "Ni 0.00 2.02 -5.08", "Ni -0.02 -2.02 -5.08", "Ni -2.87 2.02 -5.07", "Ni 2.85 -2.02 -5.07", "Al 1.41 0.00 -4.90", "Al -1.43 0.00 -4.90", "Al 4.28 0.00 -4.89", "Al -4.30 0.00 -4.89", "Al 4.28 -4.04 -4.90", "Al -4.30 4.04 -4.90"]}, "run_times": ["the ground state of a slab in VASP, in PBEsol and then RPBE and then r²SCAN (110 atoms): 1,807 s on 16 vCPUs (Intel Xeon).", "a core hole of a slab in VASP, in PBEsol and then RPBE and then r²SCAN, 5 runs (110 atoms): 1,481 to 2,683 s each on 16 vCPUs (AMD EPYC, Intel Xeon)."]}